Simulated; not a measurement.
{"formula": "NbAl3", "space_group": "I4/mmm", "property": "relaxed structure and ground state", "method": {"name": "revPBE", "program": "dft", "in_general": "The crystal is relaxed with density functional theory in a plane-wave PAW code, using revPBE, a GGA functional, with spin. DFT starts from a learned potential's guess (PET-MAD or PET-OMat) where that lies near the starting structure, and from the starting structure too where the guess goes far. A few collinear magnetic orders are tried wherever a moment survives, and the relaxation keeps the starting symmetry unless such an order lowers it. All this is at 0 K, for perfectly ordered crystals, without zero-point energy, spin–orbit coupling, a Hubbard U or long-range dispersion forces."}, "values": {"volume_Å3_per_atom": 16.23, "density_g_per_cm3": 4.45, "formation_energy_eV_per_atom": -0.42, "band_gap_eV": 0.0, "magnetic_order": "none"}, "structure": {"cell": {"a": 3.87, "c": 8.671}, "sites": [["Nb", "2a", 0, 0, 0], ["Al", "2b", 0, 0, 0.5], ["Al", "4d", 0, 0.5, 0.25]], "relaxed_in": "revPBE", "starting_structure": "a calculated one from the Materials Project", "before_relaxation": {"space_group": "I4/mmm", "cell": {"a": 3.834, "c": 8.585}, "sites": [["Nb", "2a", 0, 0, 0], ["Al", "2b", 0, 0, 0.5], ["Al", "4d", 0, 0.5, 0.25]]}}, "notes_on_the_results": {"notes": ["Relaxed NbAl₃: space group I4/mmm, 4 atoms in the primitive cell, 16.23 Å³ per atom, 4.45 g/cm³", "Neighbours: Nb has 12 Al (4 at 2.74 and 8 at 2.91 Å) [cuboctahedron]. Al1 has 4 Nb at 2.74 Å and 8 Al at 2.91 Å [cuboctahedron]. Al2 has 8 Al (4 at 2.74 and 4 at 2.91 Å) and 4 Nb at 2.91 Å [cuboctahedron]. The shortest Nb–Nb distance is 3.87 Å.", "Formation energy: −0.420 eV per atom, from bcc Nb (space group Im-3m) and fcc Al (space group Fm-3m).", "Magnetism: no moments survive from a start with parallel spins.", "Band gap (revPBE): none, as the valence and conduction bands overlap, by at least 0.32 eV. The density of states at the Fermi level, averaged over about 0.1 eV, is 0.15 per eV per atom."]}, "run_times": {"this_calculation": ["revPBE single point, 3 runs (4 atoms): from 3 s (147 k-points, spin-polarised) to 5 s (512 k-points, spin-polarised, light settings) on 4 vCPUs (AMD EPYC), summing to 12 s.", "revPBE relaxation, 2 runs (4 atoms): 11 s (600 k-points, 6 steps) and 13 s (3,456 k-points, 4 steps) on 4 vCPUs (AMD EPYC).", "revPBE single point with band energies, 4 runs (4 atoms, 800 k-points): from 4 s (bands at 28 k-points) to 9 s (bands at 969 k-points) on 4 vCPUs (AMD EPYC), summing to 23 s.", "Together these used 3.9 vCPU-minutes."]}}